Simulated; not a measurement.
{"formula": "K3Na2SnBi3", "space_group": "Ibca", "property": "electric field gradients and quadrupole couplings", "method": {"name": "r²SCAN+rVV10", "program": "dft", "known_error": "In our tests on 74 crystals, 83 quadrupole couplings of various elements lay typically 10% from the measured ones, and within 25% four times in five, though small ones can be far off."}, "notes": ["The gradients are for atoms at rest. Vzz is the tensor's principal value of largest size. A coupling is the size of eQVzz/h, for the isotope's tabulated quadrupole moment Q (Stone, IAEA, INDC(NDS)-0833, 2021, and for Bi arXiv:2503.19488). A site's number counts its element's sites in the structure's order. The gradients are calculated with harder PAW data than usual, which can change the gradients at elements other than Bi by about a tenth.", "Spin–orbit coupling is left out, which can move the gradients at and beside Sn and Bi. In our tests it moved some heavy elements' by next to nothing, and Bi's in Bi₂Se₃ by over half.", "The remaining notes are on the crystal's structure and ground state.", "Without spin–orbit coupling, the gap in r²SCAN+rVV10 of a compound of Pb, Bi or Po can be far wider than the real one, as it is in PbTe and Bi₂Te₃.", "With spin–orbit coupling a gap in r²SCAN+rVV10 is usually too narrow, so it needn't be nearer the real one than the gap without."], "structure": {"cell": {"a": 7.137, "b": 16.844, "c": 21.451}, "sites": [["K", "8d", 0.25, 0.0766, 0], ["K", "16f", 0.2171, 0.0783, 0.3343], ["Na", "8e", 0, 0.25, 0.2528], ["Na", "8e", 0, 0.25, 0.412], ["Sn", "8e", 0, 0.25, 0.0825], ["Bi", "8d", 0.25, 0.3529, 0], ["Bi", "16f", 0.2124, 0.1371, 0.1601]], "relaxed_in": "r²SCAN+rVV10", "starting_structure": "a calculated one from the Materials Project"}, "values": {"sites": {"K1": {"Vzz_1e21_V_per_m2": -1.96, "asymmetry": 0.27, "isotope": "39K", "quadrupole_coupling_size_MHz": 2.86, "highest_NQR_line_MHz": 1.45}, "K2": {"Vzz_1e21_V_per_m2": -0.93, "asymmetry": 0.48, "isotope": "39K", "quadrupole_coupling_size_MHz": 1.35, "highest_NQR_line_MHz": 0.701}, "Na1": {"Vzz_1e21_V_per_m2": -0.28, "asymmetry": 0.65, "isotope": "23Na", "quadrupole_coupling_size_MHz": 0.698, "highest_NQR_line_MHz": 0.373}, "Na2": {"Vzz_1e21_V_per_m2": -0.26, "asymmetry": 0.33, "isotope": "23Na", "quadrupole_coupling_size_MHz": 0.665, "highest_NQR_line_MHz": 0.339}, "Sn": {"Vzz_1e21_V_per_m2": -6.58, "asymmetry": 0.57}, "Bi1": {"Vzz_1e21_V_per_m2": -91.2, "asymmetry": 0.46, "Vzz_axis": "at 89° to its shortest bond (to Sn)", "isotope": "209Bi", "quadrupole_coupling_size_MHz": 931, "highest_NQR_line_MHz": 152}, "Bi2": {"Vzz_1e21_V_per_m2": 91.1, "asymmetry": 0.22, "Vzz_axis": "towards a neighbouring Sn", "isotope": "209Bi", "quadrupole_coupling_size_MHz": 930, "highest_NQR_line_MHz": 154}}}, "ground_state": {"method": "r²SCAN+rVV10", "program": "dft", "energy_above_hull_meV_per_atom": 0, "magnetic_order": "none"}, "notes_on_the_results": {"notes": ["By Löwdin's projections, Bi1's p orbital along the axis of Vzz holds 1.68 electrons, and the two across it 1.15 each on average; Bi2's p orbital along the axis of Vzz holds 1.04 electrons, and the two across it 1.62 each on average. These counts move charge from anions to cations, so they compare only between sites with like neighbours, and to about 0.03 electron. In our tests such counts followed large changes of a gradient, but not always those of about 10%."]}, "run_times": {"this_property": ["r²SCAN+rVV10 single point with electric field gradients (36 atoms, 40 k-points, 800 eV cutoff): 1.9 min on 16 vCPUs (AMD EPYC).", "r²SCAN+rVV10 single point (36 atoms, 40 k-points): 54 s on 16 vCPUs (AMD EPYC).", "Together these used 44 vCPU-minutes."]}}